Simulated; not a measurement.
{"formula": "BaNiO2", "space_group": "Cmcm", "property": "point defect", "of": {"defect": "Y on Ba's site"}, "method": {"name": "r²SCAN supercell at one k-point, searched from several starting structures in PBEsol, relaxed in VASP, given its energies by single points in our DFT code, corrected for its size, and set against HSE06's band edges", "program": "VASP 6.6.1 for the supercells' structures, with our DFT code for their energies, our DFT code for the band edges and the permittivity, and pydefect 0.10.1 for the correction", "known_error": "Twenty donors' levels were 0.15 eV from measured ones on average, but the seven deeper than 0.1 eV were 0.4 off and the worst 1.4; formation energies were 0.5 eV off for Schottky and Frenkel pairs, nearly all in halides, and a like calculation of neutral oxygen vacancies was 0.8 eV off. All those tests but the oxygen vacancies' had VASP's energies for the supercells, and not our DFT code's. The cells weren't relaxed again in our DFT code, which would usually change the energies only slightly."}, "notes": ["Charges from +1 to −1 were calculated, in a supercell of 48 atoms whose images lie 9.5 Å apart. There, at one mean-value k-point, away from Γ, VASP relaxed eight defect structures with PBEsol, and then, with r²SCAN, the best at each charge that the defect held. A relaxation stops, often at its first step in the second functional, once it is predicted to gain under 4 meV more in the first or 8 meV in the second, and that gain is counted. One that runs out of steps may have up to 50 meV left. The size correction (after Kumagai and Oba) uses a static permittivity of 11 to 74 by axis.", "O₂ is taken as no richer than at 1000 K and 1 bar, and all else is at 0 K."], "caution": "Some of these results are doubtful; see the notes after them.", "structure": {"cell": {"a": 5.707, "b": 9.254, "c": 4.75}, "sites": [["Ba", "4c", 0, 0.3449, 0.25], ["Ni", "4a", 0, 0, 0], ["O", "8g", 0.2192, 0.0795, 0.25]], "relaxed_in": "r²SCAN", "starting_structure": "a calculated one from the Materials Project"}, "values": {"host_band_gap_eV": 2.68, "stable_charges": [1, 0], "further_charges_may_be_stable": true, "transition_levels": [{"charges": "+1/0", "above_valence_band_eV": null, "below_conduction_band_eV": null}], "formation_energy_with_fermi_level_at_valence_band_top_eV": {"+1": 0.59, "0": null}, "formation_energy_with_fermi_level_in_mid_gap_eV": 1.93, "growth_for_these_energies": {"favours_the_defect": "most", "chemical_potentials_from_elements_at_0_K_eV": {"Y": -6.18, "Ba": -3.58}, "in_equilibrium_with": ["elemental Ni", "solid NiO from the Materials Project", "solid Y₂O₃ from the Materials Project"]}}, "ground_state": {"method": "r²SCAN", "program": "our DFT code", "energy_above_hull_meV_per_atom": 0, "magnetic_order": "none"}, "notes_on_the_results": {"notes": ["Aligned by the mean electrostatic potential, HSE06's valence-band top lies 1.36 eV below r²SCAN's, and its conduction-band bottom 0.50 eV above r²SCAN's, whose gap is 0.82 eV with the supercell's settings. Unless it is said below, a deep level stays put while those edges move, so its depth changes by that edge's shift.", "The formation energies and levels are from single points in our DFT code with r²SCAN, at the same k-point, on the structures that VASP relaxed: the perfect cell's and the defect's at a charge of +1. The elements' energies are our DFT code's too, as the chemical potentials are. The structures, the spins, the orbitals that decide which states count and the band masses are VASP's. So are r²SCAN's own gap and band edges above.", "The level (+1/0) isn't settled: at a charge of 0, not every starting structure settled in the search for a distortion that traps its electron. It isn't known whether the defect can turn negative.", "At a charge of +1, it has 6 O at 2.33 to 2.47 Å, where Ba had 8 O at 2.70 to 2.95 Å (of which 2 O are now 3.56 Å away), and lies 0.6 Å off the site.", "At a charge of −1 the extra electrons spread widely from each of the search's usual starting structures that settled in PBEsol, whose conduction band lies too low. So four distorted starting structures were relaxed again at a k-point where that band lies 0.15 eV higher. None gave a settled structure with those electrons localised in the gap. A DX centre isn't ruled out.", "These further numbers aren't settled. At a charge of 0 the search for a trapped electron found one that is bound by 0.69 eV, but its level reached the gap's other edge, where this method can't follow it. The distortion that traps the electron costs 0.68 eV, so that its light would peak at 1.31 eV. With a calculated band mass of 1.4 free-electron masses, a hydrogen-like model would bind the electron at a charge of 0 by roughly 0.038 eV.", "These numbers aren't settled, and are only for information. With the Fermi level at the valence-band top, the formation energy came out at 3.23 eV or less at a charge of 0. A bound isn't a run's energy, but that of the next charge with a weakly bound carrier added.", "Places off the site weren't searched at a charge of +1, and so small an ion may lie lower at one. Only the nearest neighbours are listed, so longer bonds may be left out. The host's Ni may turn high-spin beside a defect, which wasn't sought, so lower states may have been missed. Where Y has a partly filled d shell, its levels are less sure, since r²SCAN misplaces such a shell. In such a compound of Ni, HSE06's gap may be too wide as well as too narrow, and the levels' depths err with it. The edges' error also passes into the formation energies of charged states, and of those with a shallow or localised carrier.", "The remaining notes are on the crystal's structure and ground state.", "At its size, the gap in r²SCAN is typically 20 to 40% too narrow, by our tests, and can be under half the real one."]}, "run_times": {"this_property": ["Our DFT code, r²SCAN single point, 3 runs: from 6 s (8 atoms, 72 k-points) to 15 s (48 atoms, 1 k-point, charged cell) on 4 vCPUs, summing to 32 s.", "Our DFT code, HSE06 single point with band energies (8 atoms, 126 k-points, bands at 5 k-points): 72 s on 16 vCPUs (AMD EPYC).", "Our DFT code, r²SCAN single point with band energies (8 atoms, 180 k-points, bands at 4 k-points): 7 s on 4 vCPUs (AMD EPYC).", "Our DFT code, r²SCAN DFPT Γ-point phonons, permittivity and Born charges with their ground state (8 atoms, 216 k-points, further k-points of its own for the field's response): 41 s on 16 vCPUs (AMD EPYC).", "Our DFT code, r²SCAN DFPT Γ-point phonons with their ground state (8 atoms, 756 k-points): 35 s on 16 vCPUs (AMD EPYC).", "pydefect, finite-size charge corrections, 13 runs: 2 to 4 s each on 4 vCPUs, summing to 34 s.", "Its runs, timed or not, include those on the perfect crystal, and any on an element, but not those behind its hull of competing phases."]}}